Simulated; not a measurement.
{"formula": "Ba3As4", "space_group": "Fdd2", "property": "surface energy and band edges", "of": {"face": "(1 0 1)", "terminations": ["half a plane of As, with 2 Ba (out of 3 Ba) at 0.52 Å and 2 As at 0.99 Å beneath it as cut", "Ba (out of 3 Ba), with half a plane of As at 0.51 Å and 2 As at 2.40 Å beneath it as cut"]}, "method": {"name": "r²SCAN+rVV10 on a slab", "program": "dft"}, "notes": ["The cut isn't flat, but goes round some atoms.", "The cut breaks 15.3 Ba–As (3.35 to 3.51 Å) bonds per nm², for the two new faces together.", "The slab's two sides differ, so its energy and stress are their means, and any pair of numbers is in the order of the terminations.", "The slab is bare and stoichiometric. A learned potential (PET-OMat) chose its cut."], "caution": "Some of these results are doubtful; see the notes after them.", "structure": {"cell": {"a": 15.421, "b": 18.823, "c": 6.309}, "sites": [["Ba", "8a", 0, 0, 0], ["Ba", "16b", -0.001, 0.1675, 0.4907], ["As", "16b", 0.083, 0.0002, 0.4967], ["As", "16b", 0.0901, 0.3288, 0.498]], "relaxed_in": "r²SCAN+rVV10", "starting_structure": "a calculated one, made by putting other elements into a structure from the Materials Project or the Crystallography Open Database and relaxing it with the learned potential PET-OMat", "slab": {"atoms": 84, "thickness_A": 17.5, "surface_cell": {"a": 8.33, "b": 18.82, "gamma": 90.0}}}, "values": {"mean_surface_energy_J_per_m2": null, "ionisation_energy_eV": null, "electron_affinity_eV": null}, "ground_state": {"method": "r²SCAN+rVV10", "program": "dft", "energy_above_hull_meV_per_atom": 0, "magnetic_order": "none"}, "notes_on_the_results": {"notes": ["As cut, the slab has an electric field inside, from a polar cut or from charge that passes between its sides, and it wasn't relaxed. Another termination of this face needn't have one. Such a field tilts a slab's levels, and makes its energy depend on its thickness. So its figures are unreliable, and none is given as a value.", "The remaining notes are on the crystal's structure and ground state.", "At its size, the gap in r²SCAN+rVV10 is typically 20 to 40% too narrow, by our tests, and can be under half the real one."], "on_the_method": {"known_error": "None applies, since it gives no value."}}, "run_times": {"this_property": ["The learned potential PET-OMat, first guess at the structure, which DFT may not use (14 atoms): 8 s on 4 vCPUs (AMD EPYC).", "The learned potential PET-OMat, screening and relaxations of candidate slabs, 3 runs (at most 128 atoms): from 47 s (1 face) to 4.0 min (16 faces) on 16 vCPUs, summing to 5.8 min.", "r²SCAN+rVV10 relaxation in a fixed cell, 7 runs (cell with vacuum): from 29 s (28 atoms, 12 k-points, 5 steps) to 3.4 min (84 atoms, 10 k-points, 6 steps) on 16 vCPUs (AMD EPYC), summing to 9.6 min.", "r²SCAN+rVV10 single point, 13 runs: from 12 s (28 atoms, 6 k-points, cell with vacuum) to 3.6 min (84 atoms, 21 k-points, cell with vacuum) on 16 vCPUs (AMD EPYC), summing to 21 min.", "r²SCAN+rVV10 single point, 4 runs: from 23 s (28 atoms, 6 k-points, cell with vacuum) to 37 s (14 atoms, 80 k-points) on 4 vCPUs (AMD EPYC), summing to 2.0 min.", "r²SCAN+rVV10 single point with band energies, 2 runs (42 atoms, cell with vacuum): 78 s (15 k-points, bands at 17 k-points) and 81 s (20 k-points, bands at 20 k-points) on 16 vCPUs (AMD EPYC).", "r²SCAN+rVV10 single point with band energies, 2 runs (14 atoms, bands at 1 k-point): 15 s (45 k-points) and 21 s (75 k-points) on 4 vCPUs (AMD EPYC).", "HSE06 single point with band energies (14 atoms, 45 k-points, bands at 2 k-points): 38 s on 32 vCPUs (AMD EPYC).", "HSE06 single point, 3 runs (6 k-points, cell with vacuum): from 70 s (28 atoms) to 11 min (56 atoms) on 16 vCPUs (AMD EPYC), summing to 13 min.", "Together these used 14 vCPU-hours.", "These runs were for 4 cuts of its faces together."]}}